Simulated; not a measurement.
{"formula": "RuO2", "space_group": "P4_2/mnm", "property": "the electronic and static permittivities, Born charges and optical vibrations at Γ", "method": {"name": "the dielectric response, starting from the crystal as relaxed in HSE06", "program": "our DFT code", "run_in": "HSE06", "as_run": ["Our DFT code calculated the response to a field and the vibrations at Γ by perturbation theory in HSE06, for the relaxed crystal, in its magnetic order. The force constants come from a coarser k-mesh than usual, on which soft polar vibrations come out too soft."], "by_quantity": ["birefringence: HSE06, of the electrons alone, at long wavelengths; in size", "refractive index: HSE06, of the electrons alone, at long wavelengths"], "in_general": "Perturbation theory gives the electronic permittivity and, except in most magnets, the Born charges. Where it can't take the ground state's functional, another stands in. Harmonic vibrations give the ions' part. Against measurements, r²SCAN's electronic permittivity was typically 5% off (HSE06's 2%), at worst 31% high or 66% low, and the top frequency 3%. Across 120 crystals, r²SCAN's static permittivity was typically 4% off below 20, and 21% above. Our DFT code gives the electrons' response and force constants. A repeat uses VASP. Our own scripts take slopes where runs give only forces or Berry phases, impose symmetry and sum rules, find the modes, and apply Gonze and Lee's formulas."}, "notes": ["Our DFT code calculated the response to a field and the vibrations at Γ by perturbation theory in HSE06, for the relaxed crystal, in its magnetic order. The force constants come from a coarser k-mesh than usual, on which soft polar vibrations come out too soft."], "values": {"electronic_permittivity": 10.77, "static_permittivity": 20.9, "refractive_index": 3.282, "birefringence": 0.075, "lowest_optical_vibration_at_Γ_in_cm⁻¹": 181, "highest_vibration_at_Γ_without_the_longitudinal_shift_in_cm⁻¹": 792, "highest_vibration_at_Γ_with_the_longitudinal_shift_in_cm⁻¹": 793}, "structure": {"cell": {"a": 4.497, "c": 3.096}, "sites": [["Ru", "2a", 0, 0, 0], ["O", "4f", 0.3042, 0.3042, 0]], "relaxed_in": "HSE06", "starting_structure": "a measured one from the Crystallography Open Database"}, "notes_on_the_results": {"notes": ["Electronic permittivity ε∞, with the ions held: 10.93 in the plane of a and b and 10.44 along c, with a mean of 10.77. Well below the gap and above the vibrations, the mean gives a refractive index of 3.282, and the birefringence is 0.075, with the lower index for a field along c.", "Born charges in e, as means over directions: Ru +5.71 (principal values +3.33, +6.12 and +7.69), O −2.86 (principal values −4.62, −3.06 and −0.89).", "Static permittivity, with the ions free and the cell held: 21.3 in the plane of a and b and 20.1 along c, with a mean of 20.9. Of the 10.1 that the ions add to the mean, 3.49 comes from the vibration at 640 cm⁻¹ (kinetic energy 87% O and 13% Ru), 3.21 from that at 502 cm⁻¹ (76% O and 24% Ru) and 2.28 from that at 310 cm⁻¹ (97% Ru). The polar vibrations' mean frequency, weighted by what each adds and taken over inverse squares, is 438 cm⁻¹.", "Optical vibrations at Γ, without the longitudinal shift, in cm⁻¹: 181, 184, 310* (×2), 383* (×2), 408, 502*, 563 (×2), 589, 640* (×2), 710, 792. Those marked * are infrared-active. The lowest one's kinetic energy is 94% Ru, and the highest one's 100% O. With the field that a long polar wave brings, the highest frequency in any direction is 793 cm⁻¹, and that vibration's kinetic energy is 86% O and 14% Ru."]}, "run_times": {"this_calculation": ["Our DFT code, HSE06 DFPT Γ-point phonons with their ground state (6 atoms, 175 k-points, spin-polarised): 8.4 min on 16 vCPUs (AMD EPYC).", "Our DFT code, HSE06 single point (6 atoms, 175 k-points, spin-polarised): 2.0 min on 16 vCPUs (Intel Xeon).", "Our DFT code, HSE06 DFPT permittivity and Born charges with their ground state (6 atoms, 175 k-points, 768-point k-mesh for the field's response in a reduced basis, 36-point k-mesh for the exact exchange in that response, spin-polarised): 14 min on 16 vCPUs (Intel Xeon).", "Together these used 6.5 vCPU-hours."]}}